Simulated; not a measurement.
{"formula": "IrPtZnAl", "space_group": "P4mm", "property": "Bader charges", "method": {"name": "r²SCAN, with Bader's analysis of the density", "program": "our DFT code", "known_error": "In our tests on over 100 crystals, our DFT code's and VASP's mean charges of an element differed by 0.01 e in the median, and by about 0.3 e at most, in perchlorates, where our DFT code's match a calculation with all the electrons."}, "notes": ["A Bader charge is not an oxidation state: in a salt it's usually smaller, and in an alloy it also counts how the atoms share the space.", "Our own script averages the atoms' charges, and gives any maximum of the density on a bond between two like atoms of a non-metal or metalloid to those atoms.", "Electrons between the atoms, as in an electride, count as an atom's unless the density has a maximum there.", "The values leave out spin–orbit coupling."], "values": {"mean_charges_e": {"Ir": -1.55, "Pt": -1.35, "Zn": 0.63, "Al": 2.27}, "mean_basin_volumes_Å3": {"Ir": 20.6, "Pt": 20.4, "Zn": 9.8, "Al": 4.3}}, "structure": {"cell": {"a": 3.049, "c": 5.933}, "sites": [["Ir", "1a", 0, 0, 0], ["Pt", "1a", 0, 0, 0.489], ["Zn", "1b", 0.5, 0.5, 0.747], ["Al", "1b", 0.5, 0.5, 0.2366]], "relaxed_in": "r²SCAN", "starting_structure": "a calculated one from the Alexandria database"}, "ground_state": {"method": "r²SCAN", "program": "our DFT code", "energy_above_hull_meV_per_atom": 61, "magnetic_order": "none"}, "run_times": {"this_property": ["Our DFT code, r²SCAN single point with Bader charges (4 atoms, 3,872 k-points): 40 s on 4 vCPUs (Intel Xeon)."]}}